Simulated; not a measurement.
{"formula": "Pr2Tl", "space_group": "Pmmn", "property": "relaxed structure and formation energy", "method": {"name": "r²SCAN", "program": "our DFT code", "known_error": "On compounds of trivalent lanthanides with 4f in the core in our tests, it missed measured volumes by 1.5% and five formation enthalpies by 0.1 eV per atom on average. Its competing phases and elements may have used one too. Put on one zero, their energies agreed within 0.13 meV per atom in nine of ten, but about one magnetic run in fifty ended in another state."}, "notes": ["A learned potential took the relaxation's first steps, and DFT finished it. No distortion of lower symmetry was looked for, except any that an order of spins or orbitals brings, so the crystal may be unstable against one.", "The values with spin–orbit coupling rest on a further run, with no atom moved and the spins started along c. All the others leave it out. In our tests on six compounds, our DFT code and VASP differed by 0.01 eV per atom on average in the coupling's effect on the formation energy. The coupling's change in the states at the Fermi level is from a coarse mesh of k-points, which in our tests left it up to 0.06 per eV per atom off.", "The hull is built from a list of measured and predicted phases of these elements, in the same method. Most of those were relaxed by a learned potential and then loosely by DFT, which in a few left the potential's cell as it was.", "The states at the Fermi level are averaged over about 0.1 eV.", "A label such as Pr1 counts that element's sites, in the structure's order.", "The formation energy is relative to double hcp Pr and hcp Tl.", "Pr is calculated as trivalent, with its 4f electrons held in the core, so their moment and levels are left out. Its PAW file is pslibrary's, regenerated with an added f projector that was set by agreement with VASP.", "Holding 4f in the core leaves false steps in formation energy from one lanthanide to the next. The energy above the hull mostly cancels these steps. A frozen 4f shell overstates the lanthanides' contraction. In our r²SCAN tests against measured cells, insulators' volumes were typically 2% too large with Pr or Nd and 1 to 2% too small with Dy to Tm, against 0.5% too large with Y, La or Lu.", "Its values with spin–orbit coupling are our DFT code's without it, plus the changes that VASP finds in r²SCAN, since our DFT code can't add it with our PAW files that hold 4f electrons in the core.", "r²SCAN can give a metal moments that are too large, or that the real one lacks, and can choose the wrong order."], "caution": "Some of these results are doubtful; see the notes after them.", "values": {"formation_energy_eV_per_atom": -0.401, "energy_above_hull_meV_per_atom": 0, "band_gap_eV": 0.0, "states_at_fermi_level_per_eV_per_atom": 0.59, "unenhanced_sommerfeld_coefficient_mJ_per_K2_per_mol_of_atoms": 1.38, "density_g_per_cm3": 8.44, "volume_Å3_per_atom": 31.89, "magnetic_order_without_4f_moments": "ferromagnetic", "kind_of_order_is_decided_in_this_method": true, "net_moment_without_4f_moments_μB_per_formula_unit": 0.97, "formation_energy_with_spin_orbit_eV_per_atom": -0.427, "band_gap_with_spin_orbit_eV": 0.0, "states_at_fermi_level_with_spin_orbit_per_eV_per_atom": 0.61, "dimensions_of_bonding": 3, "is_polar": false, "nearest_neighbours_Å": {"Pr–Tl": 3.16, "Pr–Pr": 3.25}, "neighbours": {"Pr1": "5 Tl (2 at 3.17, 1 at 3.31 and 2 at 3.50 Å) and 6 Pr (4 at 3.75 and 2 at 3.76 Å)", "Pr2": "5 Tl (1 at 3.16, 2 at 3.34 and 2 at 3.50 Å) and 6 Pr (2 at 3.62 and 4 at 3.64 Å)", "Pr3": "8 Pr at 3.25 to 3.76 Å and 6 Tl at 3.58 to 3.86 Å", "Tl1": "11 Pr at 3.31 to 3.62 Å", "Tl2": "11 Pr at 3.16 to 3.86 Å"}, "lowest_mixture_of_other_formulas": [{"formula": "Pr3Tl2", "space_group": "I4/mcm", "share_of_atoms": 0.833, "formation_energy_eV_per_atom": -0.477, "structure_is_by_analogy": true}, {"formula": "Pr", "share_of_atoms": 0.167}], "energy_above_that_mixture_meV_per_atom": -4}, "structure": {"origin_choice": 2, "cell": {"a": 5.666, "b": 6.994, "c": 9.656}, "sites": [["Pr", "2a", 0.25, 0.25, 0.0733], ["Pr", "2b", 0.25, 0.75, 0.4009], ["Pr", "4e", 0.25, 0.5176, 0.736], ["Tl", "2a", 0.25, 0.25, 0.4157], ["Tl", "2b", 0.25, 0.75, 0.0739]], "relaxed_in": "r²SCAN", "before_relaxation": {"source": "a calculated one from the Materials Project", "space_group": "P6_3/mmc", "cell": {"a": 5.617, "c": 6.972}, "sites": [["Pr", "2a", 0, 0, 0], ["Pr", "2c", "1/3", "2/3", 0.25], ["Tl", "2d", "1/3", "2/3", 0.75]]}}, "notes_on_the_results": {"notes": ["Its only moments lie outside the 4f shells of Pr. The real crystal's order would be set by the 4f moments, which are left out.", "The crystal's relaxation began in space group P6_3/mmc with 6 atoms in the primitive cell, and didn't keep that symmetry.", "Another structure of this formula, one built by analogy with a form of Pr₂Al, in space group Pnma, lies 18 meV per atom above the crystal."]}, "run_times": {"relaxation_and_ground_state": ["The learned potential PET-OMat, first guess at the structure, which DFT may not use (6 atoms): 6 s on 4 vCPUs (AMD EPYC).", "Our DFT code, r²SCAN single point, 8 runs (6 atoms): from 7 s (294 k-points, light settings) to 30 s (1,008 k-points, spin-polarised) on 4 vCPUs (AMD EPYC), summing to 2.1 min.", "Our DFT code, r²SCAN single point, 9 runs (spin-polarised): from 10 s (12 atoms, 144 k-points, light settings) to 1.8 min (24 atoms, 252 k-points) on 16 vCPUs (AMD EPYC), summing to 5.1 min.", "Our DFT code, r²SCAN relaxation, 2 runs (spin-polarised): 9 s (6 atoms, 294 k-points, 4 steps) and 70 s (24 atoms, 48 k-points, 9 steps) on 16 vCPUs (AMD EPYC).", "Our DFT code, r²SCAN single point, 2 runs (6 atoms, 294 k-points, spin-polarised, light settings): 34 to 60 s each on 4 vCPUs (AMD EPYC).", "Our DFT code, r²SCAN single point, 3 runs (spin-polarised, light settings): from 63 s (12 atoms, 144 k-points) to 2.7 min (24 atoms, 72 k-points) on 16 vCPUs (AMD EPYC), summing to 6.4 min.", "Our DFT code, r²SCAN single point with band energies (12 atoms, 240 k-points, bands at 138 k-points, spin-polarised): 39 s on 16 vCPUs (AMD EPYC)."]}}